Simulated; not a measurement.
{"formula": "Ru3PdAl4", "space_group": "Pmmm", "property": "electric field gradients and quadrupole couplings", "method": {"name": "r²SCAN", "program": "our DFT code", "known_error": "In our tests on 74 crystals, 83 quadrupole couplings of various elements lay typically 10% from the measured ones, and within 25% four times in five, though small ones can be far off."}, "notes": ["The gradients are for atoms at rest. Vzz is the tensor's principal value of largest size. A coupling is the size of eQVzz/h, for the isotope's tabulated quadrupole moment Q (Stone, IAEA, INDC(NDS)-0833, 2021). A site's number counts its element's sites in the structure's order.", "The gradient at Pd is what is left of large parts that cancel. In our repeats of gradients over 0.3 × 10²¹ V/m² that passed our other checks, our DFT code's and VASP's sizes differed by over a quarter at 3 of 36 sites of Pd and 12 of 55 of Pt."], "caution": "Some of these results are doubtful; see the notes after them.", "values": {"sites": {"Ru1": {"Vzz_1e21_V_per_m2": -0.65, "asymmetry": 0.11, "isotope": "101Ru", "quadrupole_coupling_size_MHz": 7.18, "highest_NQR_line_MHz": 2.15}, "Ru2": {"Vzz_1e21_V_per_m2": -2.66, "asymmetry": 0.05, "isotope": "101Ru", "quadrupole_coupling_size_MHz": 29.6, "highest_NQR_line_MHz": 8.87}, "Pd": {"Vzz_1e21_V_per_m2": 6.95, "asymmetry": 0.28, "isotope": "105Pd", "quadrupole_coupling_size_MHz": 111, "highest_NQR_line_MHz": 32.8}, "Al1": {"Vzz_1e21_V_per_m2": -0.45, "asymmetry": 0.41, "Vzz_axis": "along b", "isotope": "27Al", "quadrupole_coupling_size_MHz": 1.61, "highest_NQR_line_MHz": 0.468}, "Al2": {"Vzz_1e21_V_per_m2": 2.04, "asymmetry": 0.48, "Vzz_axis": "along b", "isotope": "27Al", "quadrupole_coupling_size_MHz": 7.22, "highest_NQR_line_MHz": 2.08}, "Al3": {"Vzz_1e21_V_per_m2": 0.8, "asymmetry": 0.51, "Vzz_axis": "along c", "isotope": "27Al", "quadrupole_coupling_size_MHz": 2.84, "highest_NQR_line_MHz": 0.813}}}, "structure": {"cell": {"a": 3.034, "b": 4.195, "c": 8.427}, "sites": [["Ru", "1a", 0, 0, 0], ["Ru", "2r", 0, 0.5, 0.2567], ["Pd", "1c", 0, 0, 0.5], ["Al", "1f", 0.5, 0.5, 0], ["Al", "1h", 0.5, 0.5, 0.5], ["Al", "2s", 0.5, 0, 0.2403]], "relaxed_in": "r²SCAN", "starting_structure": "a calculated one from the Alexandria database"}, "ground_state": {"method": "r²SCAN", "program": "our DFT code", "energy_above_hull_meV_per_atom": 5, "magnetic_order": "none"}, "notes_on_the_results": {"notes": ["By Löwdin's projections, Al1's p orbital along the axis of Vzz holds 0.71 electrons, and the two across it 0.70 each on average; Al2's p orbital along the axis of Vzz holds 0.69 electrons, and the two across it 0.74 each on average; Al3's p orbital along the axis of Vzz holds 0.70 electrons, and the two across it 0.72 each on average. These counts move charge from anions to cations, so they compare only between sites with like neighbours, and to about 0.03 electron. In our tests an imbalance of under 0.2 electron followed the gradient poorly.", "At Ru1, Ru2 and Pd, a coarser mesh of k-points may change the gradient by up to a quarter, or by 0.04 × 10²¹ V/m² where it is small."]}, "run_times": {"this_property": ["Our DFT code, r²SCAN single point with electric field gradients, 2 runs (8 atoms): 9 s (1,650 k-points) and 20 s (3,528 k-points) on 16 vCPUs (AMD EPYC).", "Our DFT code, r²SCAN single point (8 atoms, 800 k-points): 24 s on 4 vCPUs (AMD EPYC).", "Together these used 9.3 vCPU-minutes."]}}